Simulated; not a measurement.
{"formula": "BaMgPdGe2", "space_group": "I-4m2", "property": "relaxed structure and formation energy", "method": {"name": "r²SCAN", "program": "dft", "known_error": "On alloys and other crystals with few anions or none in our tests, it missed measured formation enthalpies by 0.05 eV per atom and volumes by 1.5% on average. Its competing phases and elements may have used any of our builds. Put on one zero, their energies agreed within 0.13 meV per atom in nine of ten, but about one magnetic run in fifty ended in another state."}, "notes": ["A learned potential took the relaxation's first steps, and DFT finished it. No distortion of lower symmetry was looked for, except any that an order of spins or orbitals brings, so the crystal may be unstable against one.", "The hull is built from a list of measured and predicted phases of these elements, in the same method. Most of those were relaxed by a learned potential and then loosely by DFT, which in a few left the potential's cell as it was.", "In our tests the cohesive energies of 22 transition metals missed by 0.4 eV per atom on average, and a compound carries its elements' errors in proportion.", "The states at the Fermi level are averaged over about 0.1 eV.", "Our list of phases has no other structure of this formula, so none was compared."], "values": {"formation_energy_eV_per_atom": -0.603, "energy_above_hull_meV_per_atom": 63, "cohesive_energy_eV_per_atom": 3.72, "band_gap_eV": 0.0, "states_at_fermi_level_per_eV_per_atom": 0.38, "unenhanced_sommerfeld_coefficient_mJ_per_K2_per_mol_of_atoms": 0.89, "density_g_per_cm3": 6.12, "volume_Å3_per_atom": 22.41, "magnetic_order": "none", "dimensions_of_bonding": 3, "is_polar": false, "nearest_neighbours_Å": {"Ge–Ge": 2.62, "Mg–Ge": 2.68, "Pd–Ge": 2.68, "Ba–Ge": 3.44}, "neighbours": {"Ba": "8 Ge at 3.44 Å, 4 Mg at 3.57 Å and 4 Pd at 3.57 Å", "Mg": "4 Ge at 2.68 Å, 4 Pd at 3.18 Å and 4 Ba at 3.57 Å", "Pd": "4 Ge at 2.68 Å, 4 Mg at 3.18 Å and 4 Ba at 3.57 Å", "Ge": "1 Ge at 2.62 Å, 2 Mg at 2.68 Å, 2 Pd at 2.68 Å and 4 Ba at 3.44 Å"}, "lowest_mixture_of_other_formulas": [{"formula": "BaGe2", "space_group": "Pnma", "share_of_atoms": 0.6, "formation_energy_eV_per_atom": -0.631, "structure_is_from": "the Materials Project"}, {"formula": "MgPd", "space_group": "Pm-3m", "share_of_atoms": 0.4, "formation_energy_eV_per_atom": -0.717, "structure_is_from": "the Materials Project"}], "energy_above_that_mixture_meV_per_atom": 63}, "structure": {"cell": {"a": 4.493, "c": 11.101}, "sites": [["Ba", "2a", 0, 0, 0], ["Mg", "2c", 0, 0.5, 0.25], ["Pd", "2d", 0, 0.5, 0.75], ["Ge", "4e", 0, 0, 0.3818]], "relaxed_in": "r²SCAN", "before_relaxation": {"source": "a calculated one from the Alexandria database", "space_group": "I-4m2", "cell": {"a": 4.509, "c": 11.246}, "sites": [["Ba", "2a", 0, 0, 0], ["Mg", "2c", 0, 0.5, 0.25], ["Pd", "2d", 0, 0.5, 0.75], ["Ge", "4e", 0, 0, 0.3827]]}}, "notes_on_the_results": {"notes": ["The formation energy is relative to bcc Ba, hcp Mg, fcc Pd (ferromagnetic in r²SCAN, unlike the real metal; the moments lower that metal by about 10 meV per Pd atom) and diamond Ge.", "No lower state came from starting with parallel or opposed spins."]}, "run_times": {"relaxation_and_ground_state": ["The learned potential PET-MAD, first guess at the structure, which DFT may not use (5 atoms): 16 s on 4 vCPUs (Intel Xeon).", "r²SCAN single point, 7 runs: from 7 s (5 atoms, 75 k-points, spin-polarised) to 24 s (10 atoms, 144 k-points, spin-polarised, light settings) on 4 vCPUs (AMD EPYC), summing to 91 s.", "r²SCAN single point (10 atoms, 144 k-points, spin-polarised, light settings): 14 s on 16 vCPUs (AMD EPYC).", "r²SCAN relaxation (5 atoms, 400 k-points, 4 steps): 14 s on 4 vCPUs (AMD EPYC).", "r²SCAN single point with band energies (5 atoms, 400 k-points, bands at 184 k-points): 25 s on 4 vCPUs (AMD EPYC).", "Together these used 13 vCPU-minutes."]}}